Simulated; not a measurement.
{"formula": "CdSnVF6", "space_group": "P-31c", "property": "magnetic ground state among collinear orders", "method": {"name": "r²SCAN+U (U = 1 eV on V)", "program": "dft", "known_error": "On oxides and halides with a U in our tests, it told rightly whether a magnet has a net moment or is an antiferromagnet in 158 of 184, missed measured ordered moments by 0.3 μB on average, and gave an order to 10 of 11 that really have none. Its competing phases and elements may have used any of our builds. Put on one zero, their energies agreed within 0.13 meV per atom in nine of ten, but about one magnetic run in fifty ended in another state."}, "notes": ["The moments are spins alone, and a site's is that within a sphere whose radius is about 0.4 of its atom's shortest bond.", "The values with spin–orbit coupling rest on a further run, with no atom moved and the spins started along c. All the others leave it out.", "In our tests on five chlorides and bromides, the gap in r²SCAN with a U was up to 1.5 eV too narrow. We have tested no fluoride, whose gap may be several eV too narrow."], "caution": "Some of these results are doubtful; see the notes after them.", "values": {"magnetic_order": "ferromagnetic", "kind_of_order_is_decided_in_this_method": false, "net_moment_μB_per_formula_unit": 3.0, "magnetisation_T": 0.25, "site_moments_μB": {"V": 2.29}, "with_spin_orbit": {"sizes_of_spin_moments_μB": {"V": 2.29}, "net_spin_moment_μB_per_formula_unit": 3.0}, "without_it_on_the_same_k_points": {"sizes_of_spin_moments_μB": {"V": 2.29}, "net_spin_moment_μB_per_formula_unit": 3.0}, "list_of_orders": [{"order": "parallel spins", "energy_meV_per_magnetic_atom": 0}, {"order": "spins opposed in none of the V–V pairs at 5.71 Å and half at 5.89 Å", "energy_meV_per_magnetic_atom": 0.1}, {"order": "spins opposed in none of the V–V pairs at 5.71 Å and all at 5.89 Å", "energy_meV_per_magnetic_atom": 0.2}, {"order": "spins opposed in 2/3 of the V–V pairs at 5.71 Å and 2/3 at 5.89 Å", "energy_meV_per_magnetic_atom": 0.3}]}, "structure": {"cell": {"a": 5.711, "c": 9.774}, "sites": [["Cd", "2c", "1/3", "2/3", 0.25], ["Sn", "2b", 0, 0, 0], ["V", "2d", "2/3", "1/3", 0.25], ["F", "12i", 0.0193, 0.3606, 0.6361]], "relaxed_in": "r²SCAN+U (U = 1 eV on V)", "starting_structure": "a calculated one from the Alexandria database"}, "ground_state": {"method": "r²SCAN+U", "program": "dft", "energy_above_hull_meV_per_atom": 100}, "notes_on_the_results": {"notes": ["By their coarse meshes of k-points, the list's energies can be several meV off.", "The lowest orders that were compared lie within 1 meV per magnetic atom of each other, so in this method the crystal would order only below about 10 K, if at all, unless other pairs of spins couple more strongly.", "The magnetic order is undecided, since the lowest states are too close to rank with confidence. One of them has opposed spins and no net moment, and the values are for another.", "This is the lowest state found from seven collinear starts. The list's distances and energies, per V, are from rougher runs with fewer k-points, on the structure relaxed from parallel spins. The list leaves out further states, from +0.3 up."]}}